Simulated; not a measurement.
{"formula": "CaAg2ZnF8", "space_group": "P-1", "property": "lattice thermal conductivity", "of": {"temperature_K": 600}, "method": {"name": "the phonons' Boltzmann equation with three-phonon, four-phonon and isotope scattering but none by spins, and wave-like tunnelling between branches, on forces from r²SCAN", "program": "The DFT code, phono3py 4.13 and FourPhonon 1.3, with our own scripts for the force constants", "known_error": "In our tests near 300 K, some in PBEsol, crystals that were too anharmonic for this method or had imaginary modes came out at 0.3 to 4 times the measured value."}, "notes": ["The crystal is taken as perfectly ordered, and any mixing of its elements on one kind of site, as in a solid solution, would usually lower the conductivity, and greatly if their masses differ widely.", "The forces are those of the antiferromagnetic state that was calculated, at 0 K. Heat that the spins carry is left out, and so is their scattering of phonons. That scattering would lower the lattice's part, above all where the spins are disordered. In our test at 300 K, MnF₂, MnO and MnTe, and NiO and Fe₂O₃ with a U, came out at 0.7 to 1.4 times their measured conductivities, but Cr₂O₃ at 3.4 times.", "An element's sites are numbered in the order in which the structure lists them.", "Wavevectors q are in the reciprocal axes of the conventional cell.", "The remaining notes are on the crystal's structure and ground state.", "r²SCAN can choose the wrong magnetic order, or give one to a crystal that really has none."], "caution": "Some of these results are doubtful; see the notes after them.", "values": {"conductivity_W_per_m_K": null}, "structure": {"cell": {"a": 4.953, "b": 4.991, "c": 6.961, "alpha": 85.97, "beta": 86.69, "gamma": 87.41}, "sites": [["Ag", "2i", 0.4889, 0.4889, 0.2632], ["Ca", "1a", 0, 0, 0], ["Zn", "1b", 0, 0, 0.5], ["F", "2i", 0.1821, 0.8012, 0.732], ["F", "2i", 0.1847, 0.8038, 0.2732], ["F", "2i", 0.2843, 0.267, 0.4855], ["F", "2i", 0.3189, 0.2993, 0.9709]], "relaxed_in": "r²SCAN", "starting_structure": "a calculated one from the Alexandria database"}, "ground_state": {"method": "r²SCAN", "program": "dft", "energy_above_hull_meV_per_atom": 57, "magnetic_order": "antiferromagnetic"}, "notes_on_the_results": {"notes": ["The conductivity isn't settled, since in displacements as large as thermal motion's at 600 K the cubic forces are 34.5% of the harmonic ones, and we trust force constants of the lattice at rest only up to 30%. The fitted force constants give no imaginary phonon.", "Its phonons' widths are on average 18.1% of their frequencies, counting none as over 100%, where we trust this perturbation theory only up to 8%. Without four-phonon scattering, whose calculated rates are unsure once they are so high, the mean width would be 10.6%. The solution itself came to 1.09 W/(m K), as a mean over directions. That and the figures below may be far off, and count as no values. In our tests, crystals that were too anharmonic mostly came out at 0.4 to 0.9 times their measured conductivities, but CuI at 4 times. The force constants were fitted to the forces in 70 randomly displaced supercells, with Born charges found by perturbation theory with PBEsol+U, on the crystal as relaxed in that, with a U of 5 eV on Ag.", "By direction, the solution came to 1.06 W/(m K) along a, 1.05 along b and 1.10 along c, and its principal values are 0.76, 1.16 and 1.35. The lowest lies 50° from c.", "The heat capacity is 2.81 MJ/(m³ K). In displacements as large as classical thermal motion's, the cubic forces are 34% of the harmonic ones. The strongest bonds set that figure, which says little of a loosely held atom. Over all the modes, most of which carry little heat, the phonons' widths are on average 18.1% of their frequencies, and would be 10.6% without four-phonon scattering. Four-phonon collisions make 39% of the scattering of those that carry the heat.", "Half of the heat is carried by phonons below 93 cm⁻¹, and nine tenths below 340, in a spectrum that reaches 517. Half is carried by free paths of over 0.58 nm, in modes that hold 8.4% of the heat capacity. Half is carried by phonons that are faster than 2.0 km/s, and half by those that live longer than 0.31 ps. These medians follow whichever modes still carry the heat, so more scattering can raise them.", "By frequency, in steps of 50 cm⁻¹ from zero, the shares of the heat are 28, 25, 14, 9, 7, 3, 4, 4 and 3%, with 2% above 450. By branch, counted from the lowest at each wavevector, the first 6 carry 17, 15, 5, 5, 4 and 4%, and the other 30 together 50%.", "These are the 8 modes with the largest shares of the heat on this mesh of 847 wavevectors, each with its number of equivalent wavevectors, its frequency, speed and lifetime, and their joint share: branch 2 at q = (1/11, 0, 0), ×2, 22 cm⁻¹, 4.0 km/s, 3.8 ps, 1.4%; branch 1 at q = (1/11, 0, 0), ×2, 11 cm⁻¹, 2.9 km/s, 3.8 ps, 0.7%; branch 2 at q = (0, 0, 1/7), ×2, 17 cm⁻¹, 2.6 km/s, 3.6 ps, 0.6%; branch 2 at q = (1/11, 0, −1/7), ×2, 28 cm⁻¹, 3.3 km/s, 2.5 ps, 0.6%; branch 2 at q = (1/11, 1/11, 0), ×2, 19 cm⁻¹, 2.3 km/s, 4.9 ps, 0.5%; branch 2 at q = (1/11, 0, 1/7), ×2, 24 cm⁻¹, 3.3 km/s, 2.1 ps, 0.5%; branch 2 at q = (2/11, 1/11, 0), ×2, 31 cm⁻¹, 3.1 km/s, 2.8 ps, 0.5%; branch 2 at q = (0, 0, 2/7), ×2, 33 cm⁻¹, 2.5 km/s, 3.9 ps, 0.4%. The modes nearest Γ also stand for the longer waves that the mesh misses, so their shares, and those of the lowest frequencies, depend on the mesh. The four-phonon rates are sampled at random, so the lifetime and share of a mode that is scattered mostly that way can be far off.", "It would be 36% higher without four-phonon scattering, the same with one isotope of each element, and 1% lower by relaxation times, which treat every collision as resisting the flow. Tunnelling between modes gives 60% of it, or 0.65 W/(m K), which is left out of the shares of the heat above. In grains of 100 nm, whose walls scatter every phonon, it is 1.08 W/(m K), or 99% as much. That includes 0.65 W/(m K) of tunnelling, which was calculated again with the walls' scattering added to the modes' widths. Of the heat in those grains, tunnelling aside, half is carried below 94 cm⁻¹ and nine tenths below 342, and the lowest three branches carry 36%. With tunnelling, the conductivity within such a grain is 1.05 W/(m K) along a, 1.04 along b and 1.09 along c. Tunnelling isn't calculated again for the mean values without four-phonon scattering and with one isotope of each element, but is held at 0.65 W/(m K).", "By the fitted force constants, the lowest optical mode at Γ is 31 cm⁻¹, with 100% of its kinetic energy on F (28% on F4 and 28% on F3); and the lowest mode of the waves that double the cell, at q = (0, 0, 1/2), is 20 cm⁻¹, with 64% of its kinetic energy on F (20% on F3 and 17% on F4), 21% on Ca and 15% on Ag. Under 40 cm⁻¹ the fit can be off by tens of cm⁻¹, and can hide a weak instability. A mode can be low because its atoms are heavy, so these shares needn't show which atom is held most loosely.", "At 600 K its phonons are strongly damped. Heat then also shifts their frequencies, which is left out, and can change the value by a third or more.", "A separate calculation of its harmonic spectrum, by frozen waves, found no imaginary mode at its own wavevectors.", "The remaining notes are on the crystal's structure and ground state.", "Without a U, the gap in r²SCAN of a compound with moments on an open d shell can be several times too narrow."]}, "run_times": {"this_property": ["Drawing of randomly displaced supercells: 3 s on 4 vCPUs (AMD EPYC).", "r²SCAN single point, 74 runs (spin-polarised): from 13 s (96 atoms, 4 k-points) to 3.2 min (120 atoms, 2×2×2 k-mesh) on 16 vCPUs, summing to 56 min.", "PBEsol+U single point, 4 runs (24 atoms, spin-polarised): from 17 s to 27 s (both of those: 30 k-points) on 4 vCPUs, summing to 85 s.", "PBEsol+U single point (24 atoms, 120 k-points, spin-polarised): 20 s on 16 vCPUs (AMD EPYC).", "PBEsol+U search for the lowest filling of the orbitals, 2 runs (24 atoms, 12 k-points, spin-polarised, light settings): 20 to 22 s each on 4 vCPUs (Intel Xeon).", "PBEsol+U relaxation (24 atoms, 30 k-points, spin-polarised, 6 steps): 11 s on 16 vCPUs (AMD EPYC).", "PBEsol+U single point with band energies, 3 runs (24 atoms, 120 k-points, spin-polarised): from 21 s (bands at 46 k-points) to 46 s (bands at 116 k-points) on 16 vCPUs (AMD EPYC), summing to 93 s.", "PBEsol+U DFPT permittivity and Born charges with their ground state (24 atoms, 80 k-points, further k-points of its own for the field's response, spin-polarised): 3.3 min on 16 vCPUs (Intel Xeon).", "phono3py and FourPhonon, phonon Boltzmann transport with three-phonon scattering and randomly sampled four-phonon processes, after a fit of force constants to given forces (12 atoms, 847 three-phonon q-points): 8.3 min on 16 vCPUs (Intel Xeon).", "Together these used 19 vCPU-hours."]}}